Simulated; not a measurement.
{"formula": "PdSe2S4Br2", "space_group": "P-1", "property": "effective masses", "method": {"name": "r²SCAN+rVV10 without spin–orbit coupling or phonons, as the bare bands' conductivity masses, averaged over each edge's carriers at 300 K", "program": "The DFT code and BoltzTraP2 26.3.1", "known_error": "In our tests against HSE06 with spin–orbit coupling, r²SCAN's mean masses were 8% off for the electrons of 12 semiconductors and 13% off for the holes of nine, which were mostly too light."}, "notes": ["A carrier's mass is the harmonic mean over directions.", "The distance to the next band is the least at one k-point, among the states within 0.1 eV of the edge.", "Coordinates of k are in the reciprocal axes of the conventional cell.", "The remaining notes are on the crystal's structure and ground state.", "In our tests on compounds of Rh, Ir, Pd, Pt or Au with oxygen or a halogen, the gap in r²SCAN+rVV10 was typically 30 to 50% narrower than HSE06's, which may itself be too wide."], "values": {"electron_mass_mₑ": 1.3, "electron_masses_by_direction_mₑ": {"at 14° from [1−10]": 0.5, "at 15° from [01−1]": 4.1, "at 31° from [111]": 14}, "electron_density_of_states_mass_mₑ": 3.3, "effective_density_of_conduction_states_at_300_K_per_cm3": 1.5e+20, "conduction_bottom_at": "zone-boundary point k = (0.5, 0.5, 0.5)", "distance_to_the_next_conduction_band_eV": 0.75, "hole_mass_mₑ": 2.9, "hole_masses_by_direction_mₑ": {"at 27° from [1−11]": 1.8, "at 11° from [11−1]": 4.1, "at 5° from [1−1−1]": 4.3}, "hole_density_of_states_mass_mₑ": 3.4, "effective_density_of_valence_states_at_300_K_per_cm3": 1.6e+20, "valence_top_at": "zone-boundary point k = (0.5, 0.5, 0.5)", "distance_to_the_next_valence_band_eV": 0.04}, "structure": {"cell": {"a": 4.314, "b": 7.426, "c": 7.939, "alpha": 64.62, "beta": 83.17, "gamma": 84.92}, "sites": [["Pd", "1a", 0, 0, 0], ["Se", "2i", 0.1887, 0.7357, 0.2769], ["S", "2i", 0.0403, 0.5208, 0.7395], ["S", "2i", 0.1242, 0.2409, 0.4818], ["Br", "2i", 0.3934, 0.8517, 0.8413]], "relaxed_in": "r²SCAN+rVV10", "starting_structure": "a calculated one from the Open Quantum Materials Database"}, "ground_state": {"method": "r²SCAN+rVV10", "program": "dft", "energy_above_hull_meV_per_atom": 35, "magnetic_order": "none"}, "run_times": {"this_property": ["r²SCAN+rVV10 single point with band energies, 5 runs (9 atoms, 48 k-points): from 13 s (bands at 268 k-points) to 19 s (bands at 320 k-points) on 16 vCPUs (Intel Xeon), summing to 78 s.", "BoltzTraP2, band interpolation and Boltzmann transport (9 atoms, 4 bands, 663 irreducible k-points): 14 s on 4 vCPUs (Intel Xeon).", "Together these used 22 vCPU-minutes."]}}